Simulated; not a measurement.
{"title": "On SrF₂(111), one Sr atom takes 1 OiPr in exchange for the surface's halide", "sort": "ligand exchange", "process": "A model of a step in thermal atomic layer etching. Materials and reagents are varied systematically, so this pair needn't be a known or workable etch.", "surface": "SrF₂(111). The reacting atom is one of the top Sr atoms, chosen for its low coordination. It starts with 7 F as neighbours, of which no F is terminal.", "notation": "Each energy is that of its equation's right side less the left, so it's negative where energy is released. What isn't in square brackets is a gas. OiPr is isopropoxide.", "series": [{"series": "On fluorides and fluorinated surfaces, a metal atom takes 1 OiPr in exchange for the surface's halide", "what_changes": "the surface", "here": "SrF₂(111)"}, {"series": "On the (111) face of a fluorite difluoride, a metal atom takes 1 OiPr in exchange for the surface's halide", "what_changes": "the compound", "here": "SrF₂"}, {"series": "On SrF₂(111), one Sr atom takes 1 of an anionic ligand in exchange for the surface's halide", "what_changes": "the ligand", "here": "OiPr"}, {"series": "On SrF₂(111), one Sr atom takes one OiPr after another", "what_changes": "their number", "here": 1}], "method": {"slab": "The slab was cut from the crystal, at r²SCAN+rVV10's lattice, as a stoichiometric and nonpolar one whose ending the learned potential PET-MAD chose. Both its sides were relaxed in r²SCAN+rVV10 before its lowest atoms were held. For this record DFT relaxed all but the 18 held atoms of the slab's 81 (Sr₂₇F₅₄), in a periodic cell of 12.23 by 12.23 Å at 60° (1.29 nm²) that is 27.5 Å high.", "dft": "Plane-wave PAW DFT in our DFT code, with a cutoff of 570 eV (around which the plane waves fade out), the Γ point alone, Gaussian smearing of 0.02 eV and a dipole correction. Each gas is one molecule in a box, at the same cutoff. Structures were converged on r²SCAN+rVV10's own forces, to 0.03 eV/Å unless a doubt says otherwise, by our optimiser, in which a learned potential only chooses the next point. Each energy is then a single point with a search for lower electronic states, magnetic ones included. The values in HSE06-D3(BJ), rev-vdW-DF2, RPBE and ωB97M-V are such single points on r²SCAN+rVV10's structures, and not those methods' own minima or saddles. RPBE has no dispersion term, so can put a state that dispersion binds, as it does a large adsorbed molecule, far too high.", "search": "Each changed surface was searched with the potential PET-MAD-S 1.6, learned from r²SCAN without spin, with D3(BJ) added, in 144 to 480 relaxations from random starts, short hot dynamics, ligands placed anew and hops of anions. Only forms in which every ligand is whole and bonded to the reacting atom, and no other metal atom has moved by over 1.6 Å, were counted. Those counts include a deeper search, from new starts and with more moves of anions, for the surface without its Sr atom and 2 F. The vacancy was also searched without the limit on moves, which gained 0.1 eV at most. Molecules' shapes and spins were searched with the learned potential OrbMol-v2. DFT relaxed the lowest one or few of each, and its own lowest is given. A lower form may exist.", "crystal": "The bulk crystal is SrF₂ in the space group Fm-3m, relaxed in r²SCAN+rVV10, with a 6×6×6 mesh of k-points."}, "known_errors": ["This sort missed our check against the temperatures at which chlorosilanes and TiCl₄ begin to etch fluoride powders, which tests only an order. Over 17 cases, the energy of an atom's whole removal from one flat face in r²SCAN+rVV10 put 28 of 38 like pairs (74%) in the measured order, where the mark was 75% and chance gives 50%. Those cases rest on seven slabs, and no other ligand or sort of surface was tested.", "A search with twice the effort and another seed led DFT to a form of one of the changed surfaces over 0.1 eV lower in 11 of 46 repeated cases (by up to 1.33 eV). Those repeats were made without any deeper search. On halides, slabs with 1.5 to 2.1 times the atoms changed 12 cases' energies by 0.076 eV on average (2.1% of their mean size), and by at most 0.22. VASP, on the same structures and where it found the same total moments, changed 26 cases' energies by 0.035 eV on average (1.3% of their mean size), and by at most 0.18. A finer k-mesh changed 24 cases' energies by 0.007 eV on average (0.2% of their mean size), and by at most 0.08.", "With two or more ligands on the atom, one search alone can miss a far lower form. ", "Molecules and crystals passed our check of the changes between like cases, against measured or tabulated enthalpies, which include the vibrations that these energies lack. r²SCAN+rVV10's mean errors, with their shares of the enthalpies' mean size, were 0.17 eV (5%) for 19 sublimations of halides, 0.10 eV (9%) for 13 gaseous dimers and adducts, 0.31 eV (33%) for 9 gas reactions that each exchange two to four F for Cl (half of it from InF₃ alone) and 0.33 eV (35%) for 4 reactions that form gaseous acetylacetonates. In the first two groups its values mostly lie above the enthalpies. On r²SCAN+rVV10's structures the four shares were 4, 8, 50 and 52% in HSE06-D3(BJ); 11, 10, 39 and 46% in rev-vdW-DF2; 43, 42, 41 and 53% in RPBE; 4, 5, 35 and 24% in ωB97M-V.", "Energies are electronic ones, extrapolated to no smearing, with no zero-point, thermal or entropy terms and no spin–orbit coupling. They hold for this slab and coverage, and the slab's size wasn't varied for this case.", "These are differences between minima. No barrier was calculated, nor any decomposition of the ligands, and each gas is the one written molecule, though some would condense or form larger ones."], "values": [{"quantity": "energy to take up the last ligand from its acid", "definition": "[the starting surface] + iPrOH → [the surface with 1 OiPr on its Sr atom and 1 F fewer] + HF", "eV": {"r²SCAN+rVV10": 0.71, "HSE06-D3(BJ)": 0.57, "rev-vdW-DF2": 0.7, "RPBE": 1.11, "ωB97M-V": 0.68}, "agreement": "The 4 methods with dispersion agree on the sign, and span 0.14 eV, or 20% of r²SCAN+rVV10's value. RPBE, without dispersion, has the same sign as r²SCAN+rVV10."}, {"quantity": "energy for the atom to leave with its ligands", "definition": "[the surface with 1 OiPr on its Sr atom and 1 F fewer] → [the surface without its Sr atom and 2 F] + SrF(OiPr)", "eV": {"r²SCAN+rVV10": 6.79, "HSE06-D3(BJ)": 6.74, "rev-vdW-DF2": 6.2, "RPBE": 4.67, "ωB97M-V": 6.88}, "agreement": "The 4 methods with dispersion agree on the sign, and span 0.68 eV, or 10% of r²SCAN+rVV10's value. RPBE, without dispersion, has the same sign as r²SCAN+rVV10."}, {"quantity": "energy for the atom to leave as its plain halide", "definition": "[the starting surface] → [the surface without its Sr atom and 2 F] + SrF₂", "eV": {"r²SCAN+rVV10": 6.8, "HSE06-D3(BJ)": 6.65, "rev-vdW-DF2": 6.22, "RPBE": 5.05, "ωB97M-V": 6.88}, "agreement": "The 4 methods with dispersion agree on the sign, and span 0.66 eV, or 10% of r²SCAN+rVV10's value. RPBE, without dispersion, has the same sign as r²SCAN+rVV10."}, {"quantity": "energy of the whole removal from this site", "definition": "[the starting surface] + iPrOH → [the surface without its Sr atom and 2 F] + SrF(OiPr) + HF", "eV": {"r²SCAN+rVV10": 7.5, "HSE06-D3(BJ)": 7.31, "rev-vdW-DF2": 6.9, "RPBE": 5.78, "ωB97M-V": 7.56}, "agreement": "The 4 methods with dispersion agree on the sign, and span 0.66 eV, or 9% of r²SCAN+rVV10's value. RPBE, without dispersion, has the same sign as r²SCAN+rVV10."}, {"quantity": "energy of the whole removal from the bulk crystal", "definition": "[one Sr atom's share of the bulk crystal] + iPrOH → SrF(OiPr) + HF", "eV": {"r²SCAN+rVV10": 5.34, "HSE06-D3(BJ)": 5.24, "rev-vdW-DF2": 4.88, "RPBE": 4.02, "ωB97M-V": 5.32}, "agreement": "The 4 methods with dispersion agree on the sign, and span 0.46 eV, or 9% of r²SCAN+rVV10's value. RPBE, without dispersion, has the same sign as r²SCAN+rVV10."}], "states": {"about": "All of these are r²SCAN+rVV10's, unless a key names another method. An atom's number is its place in the cell, and a bonded neighbour is any atom within about 1.3 times the sum of the covalent radii. A slab's gap and edges are those of the whole thin slab at its k-points, surface states and underside included, so they aren't the material's own. Where a molecule has no bound empty level, its LUMO is a state of its box. The dipole is the whole cell's, and is positive where its positive end is on top. Numbers differ from state to state. Positions are those of the reacting atom, its ligands and their bonded neighbours, or of the atoms around a vacancy, with the vacuum along +z.", "each": [{"state": "the starting surface", "formula": "Sr₂₇F₅₄", "bonded_neighbours_Å": {"Sr21": "F45 2.47, F70 2.49, F71 2.49, F65 2.49, F43 2.50, F63 2.50, F44 2.50"}, "bonds_that_tie_it_to_the_surface_Å": {"Sr21": [2.47, 2.49, 2.49, 2.49, 2.5, 2.5, 2.5]}, "bader_charges_e": {"Sr21": 1.72}, "gap_eV": {"r²SCAN+rVV10": 7.2, "HSE06-D3(BJ)": 8.32}, "band_edges_from_the_vacuum_eV": {"r²SCAN+rVV10": {"highest_filled": -8.15, "lowest_empty": -0.95}, "HSE06-D3(BJ)": {"highest_filled": -9.22, "lowest_empty": -0.9}}, "dipole_e_Å": 0.0, "positions_Å": "Sr21 10.19 3.53 13.45; F43 10.19 1.17 12.61; F44 12.23 4.70 12.61; F45 10.19 3.53 10.98; F63 8.15 4.70 12.61; F65 12.23 2.35 14.26; F70 10.19 5.88 14.25; F71 8.15 2.35 14.26"}, {"state": "the surface with 1 OiPr on its Sr atom and 1 F fewer", "formula": "Sr₂₇C₃H₇OF₅₃", "other_starts_relaxed_by_dft_lie_higher_by_eV": [0.0, 0.0], "bonded_neighbours_Å": {"Sr21": "F45 2.48, F65 2.49, F70 2.49, F44 2.50, F63 2.50, F43 2.51, O81 2.56, C82 3.25"}, "bonds_that_tie_it_to_the_surface_Å": {"Sr21": [2.48, 2.49, 2.49, 2.5, 2.5, 2.51]}, "ligands'_bonds_to_metal_atoms_Å": ["OiPr: O81–Sr20 2.58, O81–Sr21 2.56, O81–Sr22 2.58"], "rise_from_its_starting_place_Å": 0.01, "bader_charges_e": {"Sr21": 1.71, "O81": -1.3, "sum over the ligands": -0.82}, "gap_eV": {"r²SCAN+rVV10": 5.05, "HSE06-D3(BJ)": 5.89}, "band_edges_from_the_vacuum_eV": {"r²SCAN+rVV10": {"highest_filled": -5.86, "lowest_empty": -0.81}, "HSE06-D3(BJ)": {"highest_filled": -6.66, "lowest_empty": -0.77}}, "dipole_e_Å": 0.1, "positions_Å": "Sr20 8.15 7.06 13.46; Sr21 10.19 3.53 13.46; Sr22 12.23 7.06 13.46; F43 10.19 1.17 12.61; F44 12.22 4.71 12.60; F45 10.19 3.53 10.97; F63 8.16 4.71 12.60; F65 12.23 2.36 14.27; F70 8.15 2.36 14.27; O81 10.19 5.87 14.49; C82 10.19 5.70 15.88; C83 11.45 6.30 16.51; C84 8.93 6.30 16.51; H85 10.19 4.61 16.14; H86 11.47 6.15 17.60; H87 11.47 7.38 16.33; H88 12.35 5.84 16.10; H89 8.90 7.38 16.33; H90 8.90 6.15 17.60; H91 8.03 5.84 16.10"}, {"state": "iPrOH", "formula": "C₃H₈O", "bonded_neighbours_Å": {"H1": "O2 0.96"}, "bader_charges_e": {"H1": 0.55, "O2": -1.11}}, {"state": "HF", "formula": "HF", "bonded_neighbours_Å": {"H1": "F2 0.92"}, "bader_charges_e": {"H1": 0.72, "F2": -0.72}}, {"state": "the surface without its Sr atom and 2 F", "formula": "Sr₂₆F₅₂", "other_starts_relaxed_by_dft_lie_higher_by_eV": [0.28, 0.48], "bonded_neighbours_Å": {"F62": "Sr20 2.35, Sr19 2.44, Sr18 2.46", "F42": "Sr26 2.36, Sr23 2.44, Sr8 2.46", "F43": "Sr21 2.41, Sr24 2.41, Sr9 2.51", "F44": "Sr9 2.38, Sr18 2.38, Sr8 2.38", "F68": "Sr19 2.34, Sr23 2.34", "Sr20": "F62 2.35, F50 2.39, F51 2.41, F69 2.43, F52 2.46, F65 2.49", "Sr26": "F42 2.36, F50 2.38, F53 2.41, F63 2.43, F56 2.46, F65 2.48", "Sr24": "F58 2.36, F61 2.40, F43 2.41, F67 2.44, F56 2.46, F64 2.47"}, "gap_eV": {"r²SCAN+rVV10": 5.98, "HSE06-D3(BJ)": 7.01}, "dipole_e_Å": 0.24, "positions_Å": "Sr20 8.00 7.05 13.36; Sr24 8.29 14.25 13.37; Sr26 6.03 10.44 13.36; F42 4.12 11.61 12.62; F43 6.28 15.40 12.67; F44 10.20 3.54 10.73; F62 8.04 4.81 12.62; F68 7.66 2.07 14.63"}, {"state": "SrF(OiPr)", "formula": "SrC₃H₇OF", "bonded_neighbours_Å": {"Sr1": "F2 2.12, O3 2.15"}, "bader_charges_e": {"Sr1": 1.66, "F2": -0.84, "O3": -1.34}, "homo_lumo_gap_eV": {"r²SCAN+rVV10": 3.83, "HSE06-D3(BJ)": 4.23}, "positions_Å": "Sr1 8.16 11.35 9.69; F2 6.68 12.59 10.57; O3 8.04 9.34 8.94; C4 7.78 8.05 8.48; C5 7.15 8.09 7.09; C6 9.07 7.22 8.47; H7 7.07 7.55 9.16; H8 6.91 7.09 6.73; H9 7.84 8.56 6.39; H10 6.23 8.68 7.11; H11 9.79 7.68 7.78; H12 8.88 6.19 8.14; H13 9.51 7.20 9.46"}, {"state": "SrF₂", "formula": "SrF₂", "bonded_neighbours_Å": {"Sr1": "F3 2.11, F2 2.11"}, "bader_charges_e": {"Sr1": 1.68, "F3": -0.84}}]}, "run_times": ["r²SCAN+rVV10 relaxation in our DFT code, with the learned potential PET-MAD choosing the steps, 10 runs (78 to 91 atoms): 25 to 162 s each on 16 vCPUs (AMD EPYC, Intel Xeon).", "r²SCAN+rVV10 single point in our DFT code, with a search for lower electronic states, 10 runs (78 to 91 atoms): 33 to 179 s each on 16 vCPUs (AMD EPYC, Intel Xeon).", "search for low forms with the learned potential PET-MAD and D3(BJ), 5 runs (78 to 91 atoms): 1,191 to 2,594 s each on 16 vCPUs (AMD EPYC, Intel Xeon).", "search for low forms with the learned potential PET-MAD and D3(BJ) (81 atoms): 1,567 s on 32 vCPUs (AMD EPYC).", "rev-vdW-DF2 single point in our DFT code, with a search for lower electronic states, 4 runs (78 to 91 atoms): 29 to 200 s each on 16 vCPUs (AMD EPYC, Intel Xeon).", "RPBE single point in our DFT code, with a search for lower electronic states, 4 runs (78 to 91 atoms): 20 to 97 s each on 16 vCPUs (AMD EPYC, Intel Xeon).", "HSE06-D3(BJ) single point in our DFT code, with a search for lower electronic states, 3 runs (78 to 81 atoms): 13 to 14 s each on one H200.", "ωB97M-V single point in our DFT code, with a search for lower electronic states, 2 runs (78 to 81 atoms): 20 to 23 s each on one H200.", "HSE06-D3(BJ) single point in our DFT code, with a search for lower electronic states (91 atoms): 15 s on one H100.", "ωB97M-V single point in our DFT code, with a search for lower electronic states, 2 runs (78 to 91 atoms): 22 to 36 s each on one H100.", "search for a molecule's low forms with the learned potential OrbMol-v2, 4 runs (2 to 13 atoms): 8 to 33 s each on 8 vCPUs (AMD EPYC).", "r²SCAN+rVV10 relaxation of a molecule in our DFT code, with the learned potential OrbMol-v2 choosing the steps, 4 runs (2 to 13 atoms): 12 to 38 s each on 16 vCPUs (AMD EPYC, Intel Xeon).", "r²SCAN+rVV10 single point of a molecule in our DFT code, with a search for lower electronic states, 4 runs (2 to 13 atoms): 29 to 77 s each on 8 vCPUs (AMD EPYC).", "rev-vdW-DF2 single point of a molecule in our DFT code, with a search for lower electronic states, 4 runs (2 to 13 atoms): 18 to 44 s each on 8 vCPUs (AMD EPYC).", "RPBE single point of a molecule in our DFT code, with a search for lower electronic states, 4 runs (2 to 13 atoms): 9 to 27 s each on 8 vCPUs (AMD EPYC).", "HSE06-D3(BJ) single point of a molecule in our DFT code, with a search for lower electronic states, 3 runs (2 to 12 atoms): 19 to 32 s each on 8 vCPUs (AMD EPYC).", "a run of our DFT code that needed more memory (12 atoms): 41 s on 8 vCPUs (AMD EPYC).", "ωB97M-V single point of a molecule in our DFT code, with a search for lower electronic states (12 atoms): 16 s on one H200.", "ωB97M-V single point of a molecule in our DFT code, with a search for lower electronic states, 2 runs (2 to 3 atoms): 66 to 75 s each on 8 vCPUs (AMD EPYC).", "HSE06-D3(BJ) single point of a molecule in our DFT code, with a search for lower electronic states (13 atoms): 13 s on one H100.", "ωB97M-V single point of a molecule in our DFT code, with a search for lower electronic states (13 atoms): 19 s on one H100.", "r²SCAN+rVV10 single point of the bulk crystal in our DFT code, with a search for lower electronic states (3 atoms): 4 s on 16 vCPUs (AMD EPYC).", "rev-vdW-DF2 single point of the bulk crystal in our DFT code, with a search for lower electronic states (3 atoms): 4 s on 16 vCPUs (AMD EPYC).", "RPBE single point of the bulk crystal in our DFT code, with a search for lower electronic states (3 atoms): 3 s on 16 vCPUs (AMD EPYC).", "HSE06-D3(BJ) single point of the bulk crystal in our DFT code, with a search for lower electronic states (3 atoms): 30 s on 16 vCPUs (AMD EPYC).", "ωB97M-V single point of the bulk crystal in our DFT code, with a search for lower electronic states (3 atoms): 18 s on one H200."]}